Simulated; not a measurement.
{"formula": "Na2MnGe2Se6", "space_group": "I4/mcm", "property": "relaxed structure and ground state", "method": {"name": "r²SCAN+rVV10", "program": "dft", "in_general": "The crystal is relaxed with density functional theory in a plane-wave PAW code, using r²SCAN+rVV10, with spin. That is r²SCAN, a meta-GGA functional, with the nonlocal rVV10 term for dispersion forces. DFT starts from a learned potential's guess (PET-MAD or PET-OMat) where that lies near the starting structure, and from the starting structure too where the guess goes far. A few collinear magnetic orders are tried wherever a moment survives, and the relaxation keeps the starting symmetry unless such an order lowers it. All this is at 0 K, for perfectly ordered crystals, without zero-point energy, spin–orbit coupling or a Hubbard U."}, "structure": {"cell": {"a": 7.745, "c": 18.98}, "sites": [["Na", "8f", 0, 0, 0.1116], ["Mn", "4b", 0, 0.5, 0.25], ["Ge", "8g", 0, 0.5, 0.0848], ["Se", "8h", 0.1639, 0.6639, 0], ["Se", "16l", 0.1712, 0.6712, 0.3411]], "relaxed_in": "r²SCAN+rVV10", "starting_structure": "a measured one from the Crystallography Open Database", "before_relaxation": {"space_group": "I4/mcm", "cell": {"a": 7.772, "c": 19.077}, "sites": [["Na", "8f", 0, 0, 0.113], ["Mn", "4b", 0, 0.5, 0.25], ["Ge", "8g", 0, 0.5, 0.0842], ["Se", "8h", 0.1624, 0.6624, 0], ["Se", "16l", 0.1705, 0.6705, 0.3423]]}}, "values": {"volume_Å3_per_atom": 25.88, "density_g_per_cm3": 4.2, "formation_energy_eV_per_atom": -0.742, "cohesive_energy_eV_per_atom": 3.47, "band_gap_eV": 1.57, "least_direct_gap_eV": 1.6, "magnetic_order": "antiferromagnetic", "net_spin_moment_μB_per_formula_unit": 0.0, "largest_atomic_spin_moment_μB": 4.29}, "measured": ["Measured at 153 K: a = 7.772 Å and c = 19.077 Å (Zhou et al., Journal of Materials Chemistry C, 2016; COD 7235124). The relaxed volume is 1.2% smaller. In the measured cell, the relaxed fractional coordinates put every atom within 0.03 Å of its measured place."], "notes_on_the_results": {"notes": ["Relaxed Na₂MnGe₂Se₆: space group I4/mcm, 22 atoms in the primitive cell, 25.88 Å³ per atom, 4.20 g/cm³", "Neighbours: Na has 8 Se (4 at 3.01 and 4 at 3.59 Å). Mn has 4 Se at 2.55 Å [MnSe₄ tetrahedron, angles 95 to 117°]. Ge has 4 Se (2 at 2.34 and 2 at 2.41 Å) [GeSe₄ tetrahedron, angles 96 to 114°]. Se1 has 2 Ge at 2.41 Å (84° apart) and 4 Na at 3.59 Å. Se2 has 1 Ge at 2.34 Å, 1 Mn at 2.55 Å (Ge–Se–Mn 80°) and 2 Na at 3.01 Å. The shortest Mn–Ge distance is 3.14 Å, Ge–Ge 3.22 Å and Na–Ge 3.91 Å.", "DFT ends in this structure both from the starting structure and from a learned potential's guess.", "Formation energy: −0.742 eV per atom, from bcc Na (space group Im-3m), antiferromagnetic δ-Mn (space group Im-3m, lower in r²SCAN+rVV10 than its usual form), Ge (space group Fd-3m) and trigonal Se (space group P3_121).", "Magnetism: antiferromagnetic, with no net moment. Spins are opposed in all of the Mn–Mn pairs at 5.48 Å and in none at 7.75 Å. The spins form alternating (100) layers, 3.9 Å apart. The moments within atomic spheres, whose radii are about 0.4 of each atom's shortest bond and so grow with it, are Mn ±4.29 μB.", "This is the lowest state found from seven collinear starts. On the structure relaxed from parallel spins, rougher runs with fewer k-points give the states these energies in meV per Mn, by the share of Mn–Mn pairs that are opposed: this order (all at 5.48 Å and none at 9.49 Å), −7.3; half at 5.48 Å and half at 9.49 Å, −5.9; none at 5.48 Å and all at 9.49 Å, −5.3; half at 5.48 Å and all at 9.49 Å, −4.5; parallel, 0. With the full k-points, and relaxed only where that promised a gain, this state lies 8.1 meV per Mn below parallel spins. Relaxing this order promised next to no gain, so its structure is the one to which the parallel start relaxed. The list leaves out further states, from −4.3 up.", "Band gap (r²SCAN+rVV10): 1.57 eV, indirect. The least direct gap is 1.60 eV. That is in the zone of the magnetic cell, which is twice as large as the crystal's primitive cell and folds its bands."]}, "run_times": {"this_calculation": ["r²SCAN+rVV10 single point, 4 runs (22 atoms, spin-polarised): from 26 s (16 k-points, light settings) to 44 s (3×3×3 k-mesh) on 4 vCPUs (Intel Xeon), summing to 2.5 min.", "r²SCAN+rVV10 single point, 9 runs (spin-polarised): from 11 s (44 atoms, 8 k-points, light settings) to 24 s (44 atoms, 32 k-points) on 16 vCPUs, summing to 2.4 min.", "r²SCAN+rVV10 relaxation, 2 runs (22 atoms, spin-polarised): 20 s (16 k-points, 6 steps) and 23 s (9 k-points, 5 steps) on 16 vCPUs.", "r²SCAN+rVV10 single point with band energies, 2 runs (44 atoms, 32 k-points, spin-polarised): 79 s (bands at 10 k-points) and 98 s (bands at 16 k-points) on 16 vCPUs.", "Together these used 1.8 vCPU-hours."]}}